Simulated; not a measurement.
{"formula": "CuPd2PtO6", "space_group": "Cmmm", "property": "magnetic ground state among collinear orders", "method": {"name": "r²SCAN", "program": "dft", "known_error": "On oxides and halides that come out as metals without a U in our tests, it told rightly whether a magnet has a net moment or is an antiferromagnet in 25 of 44, and gave moments to 32 of 38 that have no magnetic order. Its competing phases and elements may have used any of our builds. Put on one zero, their energies agreed within 0.13 meV per atom in nine of ten, but about one magnetic run in fifty ended in another state."}, "notes": ["The moments are spins alone, and a site's is that within a sphere whose radius is about 0.4 of its atom's shortest bond.", "A label such as O1 counts that element's sites, in the structure's order.", "The values with spin–orbit coupling rest on a further run, with no atom moved and the spins started along c. All the others leave it out.", "r²SCAN binds monovalent Cu in oxides too weakly against divalent Cu and the metal, by about 0.1 eV for each Cu atom in our test against measurement. So it makes Cu₂O unstable against CuO and Cu, though the real one is stable.", "Without a U, r²SCAN can turn an insulating oxide or halide with moments into a metal.", "r²SCAN can give a metal moments that are too large, or that the real one lacks, and can choose the wrong order."], "caution": "Some of these results are doubtful; see the notes after them.", "values": {"magnetic_order": "ferromagnetic", "kind_of_order_is_decided_in_this_method": false, "net_moment_μB_per_formula_unit": 0.88, "magnetisation_T": 0.093, "site_moments_μB": {"Cu": 0.6, "Pd": -0.03, "Pt": 0.04, "O1": 0.15}, "spin_polarisation_at_fermi_level_percent": -36, "with_spin_orbit": {"sizes_of_spin_moments_μB": {"Cu": 0.6}, "net_spin_moment_μB_per_formula_unit": 0.84}, "without_it_on_the_same_k_points": {"sizes_of_spin_moments_μB": {"Cu": 0.6}, "net_spin_moment_μB_per_formula_unit": 0.84}, "list_of_orders": [{"order": "spins opposed in half of the Cu–Cu pairs at 3.07 Å and 1/3 at 6.14 Å", "energy_meV_per_magnetic_atom": 0.0}, {"order": "parallel spins", "energy_meV_per_magnetic_atom": 0}, {"order": "spins opposed in half of the Cu–Cu pairs at 3.07 Å and all at 6.14 Å", "energy_meV_per_magnetic_atom": 6.6}, {"order": "spins opposed in half of the Cu–Cu pairs at 3.07 Å and 2/3 at 6.14 Å", "energy_meV_per_magnetic_atom": 8.8}, {"order": "spins opposed in all of the Cu–Cu pairs at 3.07 Å and none at 6.14 Å", "energy_meV_per_magnetic_atom": 9.9}]}, "structure": {"cell": {"a": 7.213, "b": 9.945, "c": 3.073}, "sites": [["Cu", "2a", 0, 0, 0], ["Pd", "4f", 0.25, 0.25, 0.5], ["Pt", "2b", 0.5, 0, 0], ["O", "4j", 0, 0.1435, 0.5], ["O", "8p", 0.204, 0.373, 0]], "relaxed_in": "r²SCAN", "starting_structure": "a calculated one from the Open Quantum Materials Database"}, "ground_state": {"method": "r²SCAN", "program": "dft", "energy_above_hull_meV_per_atom": 28}, "notes_on_the_results": {"notes": ["By their coarse meshes of k-points, the list's energies can be several meV off.", "The polarisation is averaged over about 0.1 eV, and is negative since it favours the minority spin.", "The magnetic order is undecided, since the lowest states are too close to rank with confidence. One of them has opposed spins and no net moment, and the values are for another.", "No state is clearly lower than this one, of those found from 14 collinear starts. The list's distances and energies, per Cu, are from rougher runs with fewer k-points, on the structure relaxed from parallel spins. With the two compared states relaxed and with the full k-points, the best other state lies 0.5 meV per Cu lower. That is so slight that parallel spins are shown by convention. The best other state turns over less often than the simplest orders do, as with two layers up and two down, or unevenly, as with one spin in four. Against parallel spins, the lowest of the simplest lies at +9.8 meV per Cu with the full k-points. The list leaves out further states, from +9.2 up."]}}